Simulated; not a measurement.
{"formula": "SnGeO4", "space_group": "I4_1md", "property": "quasiparticle band gap", "method": {"name": "G₀W₀ from r²SCAN, without phonons or spin–orbit coupling, but for the values that name the coupling", "program": "dft", "known_error": "In our tests on 25 oxides such as SnO₂, CaO and LaAlO₃, G₀W₀ from r²SCAN missed 12 measured band gaps by 0.4 eV on average, either way, and lay 0.3 above 13 edges of absorption."}, "notes": ["For the gap with spin–orbit coupling, each band edge is moved as the coupling moves it in r²SCAN.", "Excitons absorb light below this gap: by some tens of meV in a covalent semiconductor, by up to several tenths of an eV in an oxide, and by 1 to 4 eV where molecular ions or separate groups, such as NO₂⁻ or VO₄³⁻, hold them.", "The DFT code gives the quasiparticle levels, and our own scripts extrapolate them in plane waves and k-points and interpolate them onto a denser mesh of k-points."], "structure": {"cell": {"a": 6.506, "c": 6.074}, "sites": [["Sn", "4a", 0, 0, 0], ["Ge", "4a", 0, 0, 0.497], ["O", "8b", 0, 0.1902, 0.2671], ["O", "8b", 0, 0.1944, 0.7327]], "relaxed_in": "r²SCAN", "starting_structure": "a calculated one from the Alexandria database"}, "values": {"band_gap_eV": 3.58, "gap_type": "direct", "valence_top_at": "Γ", "conduction_bottom_at": "Γ", "least_direct_gap_eV": 3.58, "numerical_error_eV": 0.06, "quasiparticle_weight_at_valence_top": 0.78, "quasiparticle_weight_at_conduction_bottom": 0.84, "gap_between_the_same_states_in_r²SCAN_eV": 1.92, "gap_between_the_same_states_with_bare_exchange_eV": 11.8, "band_gap_with_spin_orbit_eV": 3.59, "least_direct_gap_with_spin_orbit_eV": 3.59}, "ground_state": {"method": "r²SCAN", "program": "dft", "energy_above_hull_meV_per_atom": 50, "band_gap_eV": 1.92, "band_gap_with_spin_orbit_eV": 1.93, "magnetic_order": "none"}, "notes_on_the_results": {"notes": ["On 64 k-points, with the screening and the empty bands cut off at 100 eV, G₀W₀'s gap is an unconverged 3.26 eV. Extrapolating the mesh, from 27 and 64 points, changes that by 0.00 eV. Extrapolating the basis, by runs with harder PAW files and cutoffs of up to 400 eV on a coarser mesh, and by a remainder that is fitted to higher cutoffs in small cells, changes it by +0.32 eV. The numerical error is about ±0.06 eV, mostly from the basis.", "Spin–orbit coupling changes r²SCAN's gap by under 0.02 eV."]}, "run_times": {"this_property": ["G₀W₀@r²SCAN quasiparticle energies with their ground state, 5 runs (12 atoms): from 8 s (4 k-points, 344 bands, 100 eV screening cutoff) to 79 s (4 k-points, 1,284 bands, 260 eV screening cutoff) on 4 vCPUs (Intel Xeon), summing to 2.9 min.", "G₀W₀@r²SCAN quasiparticle energies with their ground state (12 atoms, 4 k-points, 2,395 bands, 400 eV screening cutoff): 1.7 min on 16 vCPUs (Intel Xeon).", "r²SCAN single point with band energies (12 atoms, 4×4×4 k-mesh, bands at 5 k-points): 5 s on 4 vCPUs (Intel Xeon).", "r²SCAN+SOC single point with band energies (12 atoms, 4×4×4 k-mesh, with a search for the band edges over many further k-points): 14 s on 16 vCPUs (Intel Xeon).", "Together these used 43 vCPU-minutes."]}}